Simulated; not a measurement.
{"formula": "RhPdZnGa", "space_group": "P4mm", "property": "relaxed structure and formation energy", "method": {"name": "r²SCAN", "program": "dft", "known_error": "On alloys and other crystals with few anions or none in our tests, it missed measured formation enthalpies by 0.05 eV per atom and volumes by 1.5% on average. Its competing phases and elements may have used any of our builds. Put on one zero, their energies agreed within 0.13 meV per atom in nine of ten, but about one magnetic run in fifty ended in another state."}, "notes": ["A learned potential took the relaxation's first steps, and DFT finished it. No distortion of lower symmetry was looked for, except any that an order of spins or orbitals brings, so the crystal may be unstable against one.", "The hull is built from a list of measured and predicted phases of these elements, in the same method. Most of those were relaxed by a learned potential and then loosely by DFT, which in a few left the potential's cell as it was.", "In our tests the cohesive energies of 22 transition metals missed by 0.4 eV per atom on average, and a compound carries its elements' errors in proportion.", "The states at the Fermi level are averaged over about 0.1 eV.", "Our list of phases has no other structure of this formula, so none was compared."], "structure": {"cell": {"a": 3.043, "c": 5.938}, "sites": [["Rh", "1a", 0, 0, 0], ["Pd", "1a", 0, 0, 0.4902], ["Zn", "1b", 0.5, 0.5, 0.748], ["Ga", "1b", 0.5, 0.5, 0.2334]], "relaxed_in": "r²SCAN", "before_relaxation": {"source": "a calculated one from the Alexandria database", "space_group": "P4mm", "cell": {"a": 3.021, "c": 6.236}, "sites": [["Rh", "1a", 0, 0, 0], ["Pd", "1a", 0, 0, 0.4873], ["Zn", "1b", 0.5, 0.5, 0.7476], ["Ga", "1b", 0.5, 0.5, 0.2317]]}}, "values": {"formation_energy_eV_per_atom": -0.634, "energy_above_hull_meV_per_atom": 37, "cohesive_energy_eV_per_atom": 4.1, "band_gap_eV": 0.0, "states_at_fermi_level_per_eV_per_atom": 0.3, "unenhanced_sommerfeld_coefficient_mJ_per_K2_per_mol_of_atoms": 0.72, "density_g_per_cm3": 10.4, "volume_Å3_per_atom": 13.75, "magnetic_order": "none", "dimensions_of_bonding": 3, "is_polar": true, "nearest_neighbours_Å": {"Rh–Ga": 2.56, "Rh–Zn": 2.62, "Pd–Ga": 2.64}, "neighbours": {"Rh": "4 Ga at 2.56 Å, 4 Zn at 2.62 Å, 2 Pd at 2.91 and 3.03 Å and 4 Rh at 3.04 Å", "Pd": "4 Ga at 2.64 Å, 4 Zn at 2.64 Å, 2 Rh at 2.91 and 3.03 Å and 4 Pd at 3.04 Å", "Zn": "4 Rh at 2.62 Å, 4 Pd at 2.64 Å, 2 Ga at 2.88 and 3.06 Å and 4 Zn at 3.04 Å", "Ga": "4 Rh at 2.56 Å, 4 Pd at 2.64 Å, 2 Zn at 2.88 and 3.06 Å and 4 Ga at 3.04 Å"}, "lowest_mixture_of_other_formulas": [{"formula": "Rh4ZnGa3", "space_group": "R-3m", "share_of_atoms": 0.5, "formation_energy_eV_per_atom": -0.732, "structure_is_by_analogy": true}, {"formula": "PdZn", "space_group": "P4/mmm", "share_of_atoms": 0.375, "formation_energy_eV_per_atom": -0.596, "structure_is_from": "the Materials Project"}, {"formula": "PdGa", "space_group": "P2_13", "share_of_atoms": 0.125, "formation_energy_eV_per_atom": -0.656, "structure_is_from": "the Materials Project"}], "energy_above_that_mixture_meV_per_atom": 37}, "notes_on_the_results": {"notes": ["The formation energy is relative to fcc Rh, fcc Pd (ferromagnetic in r²SCAN, unlike the real metal; the moments lower that metal by about 10 meV per Pd atom), hcp Zn and α-Ga.", "No lower state came from starting with parallel spins."]}, "run_times": {"relaxation_and_ground_state": ["The learned potential PET-MAD, first guess at the structure, which DFT may not use (4 atoms): 21 s on 4 vCPUs (AMD EPYC).", "r²SCAN single point, 4 runs (4 atoms): from 7 s (512 k-points, light settings) to 11 s (512 k-points, spin-polarised, light settings) on 4 vCPUs (AMD EPYC), summing to 35 s.", "r²SCAN relaxation (4 atoms, 648 k-points, 6 steps): 16 s on 4 vCPUs (AMD EPYC).", "r²SCAN relaxation (4 atoms, 3,872 k-points, 5 steps): 12 s on 16 vCPUs (AMD EPYC).", "r²SCAN single point with band energies (4 atoms, 810 k-points, bands at 337 k-points): 17 s on 4 vCPUs (AMD EPYC).", "Together these used 9.1 vCPU-minutes."]}}